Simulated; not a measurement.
{"fragment": "SiH3SiH2SiH2", "formula": "Si3H7", "covered_by": "CH3*, 12 in the cell, or 7.9 a nm²", "face": "TaSi₂(10-12)", "about": "Part of a network of reactions for the thermal atomic layer deposition of TaSi2 on itself. The slab was cut from the crystal at rev-vdW-DF2's lattice (a = 4.800, c = 6.586 Å), and is 7.6 Å thick, with its lowest 52% of atoms held and Si outermost. In rev-vdW-DF2 it had the lowest surface energy of 24 endings of 6 low-index faces that aren't polar, each in its smallest cell, at chemical potentials midway between those of the film's equilibria with its two neighbouring solids. In rev-vdW-DF2's tests of this slab with Cl, CO and an adatom, a finer k-mesh than the energies' moved an energy of adsorption by up to 0.009 eV (0.6%), a wider cell (where the site was the same) by 0.01 eV (0.7%), and more held layers by 0.06 eV (3.8%), where the percentages are of those energies' mean size.", "method": "Plane-wave PAW DFT in our DFT code. rev-vdW-DF2 made the structures and vibrations, from starts that learned potentials proposed, and r²SCAN+rVV10, optB88-vdW and RPBE are single points on those structures. optB88-vdW is close kin to rev-vdW-DF2, so their agreement shows little. RPBE has no dispersion, so it binds large fragments too weakly, to the slab and to each other. A star marks what is adsorbed. Energies are electronic, with no zero-point energy unless they say so. PET-MAD ran with D3 dispersion. The slab is Ta27Si60, with its lowest 45 atoms held, in a cell of 1.53 nm² by 27.5 Å, with a dipole correction. Its k-mesh is 2×2 shifted for structures and 3×3 shifted for energies, which are extrapolated from a Gaussian smearing of 0.2 eV. Each energy had a search for lower electronic states. rev-vdW-DF2's also tested for a magnet, and the other methods have spin only where it found one. In a bond or a structure the slab's atoms are marked (s) and the layer's (l), and z is from the slab's highest atom under the layer alone. Atoms count as bonded within 1.22 times the sum of their covalent radii plus 0.1 Å, and hollows of different stacking aren't told apart. Wavenumbers are with the slab held still, so by the reduced mass the stretch of a bond to one of its atoms is too low, by up to about half where that atom is much the lighter. The layer is held still too, so the stretch of a heavy atom's bond to one of its light atoms can be several times too low. The layer's copies are spectators, and whatever the equation names is added to them. Every structure has that same count, which stay whole on the slab but are arranged anew, and its energy is taken against the layer alone, as its own search arranged it, which needn't be the lowest way. What is added can squeeze the spectators into the rest of a small cell, which can cost more than on a wide face at this coverage. Only a metal atom that is added, bare or in a complex, may bond to spectators, and not if one of its ligands is their like. Any other bond to one counts as another species, and so as another step. Whether such a layer would form, or last at a process's temperature, isn't tested here.", "the_layer_alone_in_rev-vdW-DF2": {"copies_by_their_bonds": {"C to 1 Si": 7, "C to 1 Si and 1 Ta; H to 1 Ta": 3, "C to 1 Ta": 2}, "it_rebuilds_the_face": "It moves atoms of the slab by up to about 1.1 Å."}, "known_errors": ["Against 9 binding energies of H, O and small molecules on Ru, Rh and Ir, derived from measurements, the mean absolute error was 0.33 eV (29% of the mean size) in rev-vdW-DF2, 0.49 (43%) in r²SCAN+rVV10, 0.33 (29%) in optB88-vdW and 0.29 (25%) in RPBE. In rev-vdW-DF2, all of them were too strong. RPBE's error is mostly that of NH₃ and two alkanes, which it binds too weakly or not at all. In rev-vdW-DF2, 7 differences between them of over 0.2 eV (0.61 on average) were 25% off, and 100% had the right sign. So rev-vdW-DF2 missed our pass mark (0.2 eV and 25%, with differences under 50% off and 85% right in sign). Trends between faces are barely tested. No measured case had a halogen, a precursor or a large ligand, or was on Mo or a compound.", "That check is of clean faces. Among spectators only two values were checked, water's binding among O on Ru and CO's barrier to burning among O on Rh (with 0.44 of a layer, against the measured 0.5), and the mean absolute error was 0.18 eV (20% of the mean size) in rev-vdW-DF2, 0.33 (37%) in r²SCAN+rVV10, 0.18 (21%) in optB88-vdW and 0.27 (30%) in RPBE. These are too few for a pass.", "A lower arrangement may exist. A fragment that is no step's reactant has seldom had such a start.", "Of 161 random states and tops on covered faces, a search twice as long from another seed found one lower by over 0.1 eV for 29 (18%), by 1.12 eV at most, and only a higher one for 25. It found one for 1 of the 2 that had none.", "In 14 random cases with no spin in the narrower cells, VASP's r²SCAN+rVV10 gave the saddles' heights over their two ends within 0.008 eV of this program's on average (1.0% of their mean size), and 0.04 eV at worst."], "search": "The learned potential PET-MAD relaxed 118 starts, and then 96 changes to the lowest. Some were set aside, as one of the slab's atoms left its site (27 starts); it broke up (16 starts); a spectator broke up (1 start). Another learned potential relaxed the lowest again. DFT relaxed 4 of the proposed structures.", "reaction": "3 SiH4(g) → SiH3SiH2SiH2* + 2.5 H2(g)", "its_energy_eV": {"covered": {"rev-vdW-DF2": 0.12, "r²SCAN+rVV10": 0.02, "optB88-vdW": 0.06, "RPBE": 1.37, "range": "1.35 eV, 344% of their mean size (0.10 eV without RPBE)", "signs": "too near zero to tell"}, "clean": {"rev-vdW-DF2": -1.63, "r²SCAN+rVV10": -1.74, "optB88-vdW": -1.34, "RPBE": -0.37}}, "rise_from_the_clean_face_eV": {"rev-vdW-DF2": 1.75, "r²SCAN+rVV10": 1.76, "optB88-vdW": 1.39, "RPBE": 1.74, "range": "0.37 eV, 22% of their mean size (0.37 eV without RPBE)", "signs": "agree"}, "in_rev-vdW-DF2": {"bonded": "Si to 1 Si and 1 Ta; H to 1 Ta", "bonded_on_the_clean_face": "Si to 1 Si and 1 Ta; H to 1 Ta (×3); Si to 1 Si and 2 Ta", "bonds_to_the_slab_Å": {"Si1–Si(s)": [2.29], "Si1–Ta(s)": [2.79], "H2–Ta(s)": [1.96]}, "own_bonds_Å": {"Si1–H2": 1.62, "Si1–H3": 1.5, "Si1–Si4": 2.35, "Si4–H5": 1.5, "Si4–H6": 1.49, "Si4–Si7": 2.35, "Si7–H8": 1.49, "Si7–H9": 1.5, "Si7–H10": 1.5}, "bader_charge_e": -0.33, "bader_charges_e": {"Si1": 0.95, "Si4": 1.28, "Si7": 1.91}, "work_function_eV": {"the_layer_alone": 3.86, "with_it": 3.83}, "wavenumbers_cm-1": "40 51 85 94 124 146 185 283 351 391 440 446 482 490 603 650 675 759 848 889 918 921 1267 1455 2087 2105 2138 2146 2151 2156", "to_the_nearest_spectators_Å": ["H2–C(l) 2.46", "H6–H(l) 2.68", "H3–H(l) 2.89"], "structure_Å": "Si1 0.00 0.00 1.49; H2 -1.02 -1.12 0.90; H3 1.21 -0.63 2.13; Si4 -1.02 0.82 3.44; H5 0.10 1.59 4.08; H6 -2.17 1.76 3.28; Si7 -1.63 -0.89 4.94; H8 -3.05 -1.30 4.73; H9 -0.76 -2.09 4.74; H10 -1.48 -0.43 6.35; Ta(s) -0.64 -1.05 -1.02; Si(s) 0.27 1.35 -0.34; C(l) -2.87 -2.52 1.72; H(l) -3.63 3.72 2.20; H(l) 4.02 -1.01 2.69"}, "doubts": ["Some of these results are doubtful; see the notes after them."], "notes_on_the_results": {"doubts": ["SiH3SiH2SiH2*, with the layer, moves an atom of the slab by about 1.78 Å, so it doesn't simply lie on the face as that was cut.", "In rev-vdW-DF2 1 of 4 starts of SiH3SiH2SiH2* on the clean face didn't stay as they were. The lowest of those became SiH3SiHSiH* + 2 H*, 0.05 eV above the given state, which may be short-lived."]}, "run_times": ["a search for a fragment's layers with the learned potential PET-MAD (167 atoms): 6,184 s on 16 vCPUs (AMD EPYC).", "anneals by molecular dynamics, and relaxations with a learned potential, and not DFT (135 atoms): 141 s on one shared H100.", "relaxations with a learned potential, and not DFT, 2 runs (135 to 145 atoms): 2 s each on one shared H100.", "rev-vdW-DF2 relaxation of a slab in our DFT code, 9 runs (135 to 145 atoms): 178 to 838 s each on 16 vCPUs (AMD EPYC, Intel Xeon).", "rev-vdW-DF2 single point on a slab in our DFT code, with a search for lower electronic states, 4 runs (135 to 145 atoms): 101 to 1,307 s each on 16 vCPUs (AMD EPYC, Intel Xeon).", "a search for a fragment's poses with the learned potential PET-MAD (97 atoms): 766 s on 16 vCPUs (AMD EPYC).", "a search for a fragment's poses among spectators with the learned potential PET-MAD (145 atoms): 2,041 s on 16 vCPUs (Intel Xeon).", "r²SCAN+rVV10 single point on a slab in our DFT code, with a search for lower electronic states, 2 runs (135 to 145 atoms): 380 to 793 s each on 16 vCPUs (Intel Xeon).", "optB88-vdW single point on a slab in our DFT code, with a search for lower electronic states, 2 runs (135 to 145 atoms): 169 to 282 s each on 16 vCPUs (Intel Xeon).", "RPBE single point on a slab in our DFT code, with a search for lower electronic states, 2 runs (135 to 145 atoms): 63 to 111 s each on 16 vCPUs (AMD EPYC, Intel Xeon).", "rev-vdW-DF2 force constants of an adsorbate by finite differences in our DFT code, 2 runs (145 atoms): 599 to 1,485 s each on 16 vCPUs (AMD EPYC, Intel Xeon)."]}